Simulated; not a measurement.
{"formula": "SrLaCuS3", "space_group": "Pnma", "property": "band gap under pressure", "method": {"name": "r²SCAN, from cells of slightly less and more volume with the shape and atoms relaxed, at 0 K", "program": "dft", "known_error": "In our tests of r²SCAN on nine mostly stiff crystals without moments, the gap's dE/d ln V was on average 1.0 eV from the measured one and its dE/dP 7 meV per GPa, though a soft crystal's error per GPa can be many times that."}, "notes": ["The remaining notes are on the crystal's structure and ground state.", "r²SCAN puts Cu's and Ag's filled d levels too high, so such a compound's gap is typically 0.6 to 1.1 eV too narrow, and can close."], "caution": "The crystal's structure or ground state is in some doubt; see the notes after the results.", "structure": {"cell": {"a": 11.231, "b": 4.118, "c": 11.628}, "sites": [["Sr", "4c", 0.1804, 0.25, 0.0088], ["La", "4c", 0.0114, 0.25, 0.6826], ["Cu", "4c", 0.2549, 0.25, 0.2893], ["S", "4c", 0.1173, 0.25, 0.4415], ["S", "4c", 0.2768, 0.25, 0.6967], ["S", "4c", 0.4476, 0.25, 0.3592]], "relaxed_in": "r²SCAN", "starting_structure": "a calculated one from the Materials Project"}, "values": {"gap_slope_with_pressure_meV_per_GPa": -17.8, "gap_slope_with_log_volume_eV": 1.21, "least_direct_gap_slope_with_log_volume_eV": 1.21, "hydrostatic_bulk_modulus_GPa": 68.1}, "ground_state": {"method": "r²SCAN", "program": "dft", "energy_above_hull_meV_per_atom": 0, "band_gap_eV": 1.35, "magnetic_order": "none"}, "notes_on_the_results": {"notes": ["With 2% less and more volume (steps of 0.02 in ln V), and the shape and atoms relaxed, the pressure changes by +1.43 and −1.30 GPa, which is a bulk modulus of 68.1 GPa. Each 1% of volume changes a by 0.31%, b by 0.33% and c by 0.35%.", "The r²SCAN gap changes by −25 meV when squeezed and by +24 meV when stretched, so dE/d ln V is 1.21 eV and dE/dP is −17.8 meV per GPa.", "The gap stays direct, so the least direct gap has nearly the same slope.", "The remaining notes are on the crystal's structure and ground state.", "Learned potentials relaxed some other structures of this formula and put them higher, and DFT didn't calculate them, so one may still be lower."]}, "run_times": {"this_property": ["r²SCAN relaxation in a fixed cell, 6 runs (24 atoms, 84 k-points): from 16 s (1 step) to 37 s (4 steps) on 16 vCPUs (AMD EPYC), summing to 2.7 min.", "r²SCAN single point with band energies, 3 runs (24 atoms, 20 k-points): from 10 s (bands at 14 k-points) to 15 s (bands at 24 k-points) on 16 vCPUs (AMD EPYC), summing to 37 s.", "Together these used 53 vCPU-minutes."]}}